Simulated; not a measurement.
{"material": "amorphous SiO₂/largely crystalline HfO₂ with an oxide layer of 75% Mo and 25% Pb", "family": "dipole layers between amorphous silica and largely crystalline hafnia", "design": {"dopant": "Mo", "codopant": "Pb", "share": 25}, "added_cations_1e14_per_cm2": {"Mo": 5.44, "Pb": 1.81}, "method": "Learned potentials made this structure. NEP89 quenched the two films, and PET-MAD relaxed them, and then, with every mass set to 25 u, melted the middle of the stack at 5000 K, held it at 3200 K for 4.5 ps, cooled it to 1400 K in 9 ps and then to 100 K, and relaxed it. r²SCAN at 500 eV (PAW, Γ point, dipole correction) then relaxed it for up to 12 steps, towards 0.12 eV/Å. Atoms tagged 0 stayed where the potentials put them, and those tagged 2 moved as one body. The undoped stacks' and crystalline oxides' values were calculated beforehand in the DFT code, with the same PAW files. A threshold shift is the vacuum step of a blank, which is the same stack with a layer of HfO₂, less this stack's.", "check_against_measurements": "This method missed its check: for six elements, differences between mean shifts were 0.32 V off, where 0.25 was allowed and predicting no change gives 0.44. That supports a large change's direction, and not its size. The other quantities are unchecked. No measured shift was compared for Mo. No measured shift was compared for Pb.", "limits": "There is no silicon channel, gate metal or fixed charge, and the layer was put at the interface by hand. The potentials have no explicit long-range electrostatics. PET-MAD's energies favour large dipoles more than r²SCAN's do, so it probably exaggerates differences between layers. The slab's free faces can set its gap. The melt's height is fixed by an assumed volume for each oxide, which the added thickness mostly repeats.", "note": "This is one small glass. Its step scatters from glass to glass by 0.6 to 1.2 V, depending on the layer, so only the mean of many is a prediction. A state's shares are as the DFT code divides it among the atoms, and another division would give other shares.", "zero_of_the_shifts": "The blank only adds HfO₂ to HfO₂, which should shift nothing, yet its vacuum step lies 0.26 ± 0.05 V from that of the stack with no layer, for an unknown cause. So the zero of these shifts is unsure by about that much, and those from the blank were mostly more negative than the measured ones.", "threshold_shift_of_all_cells_V": {"mean": -0.467, "standard_error": 0.072, "cells": 124, "mean_from_the_stack_with_no_layer": -0.209}, "r2SCAN": {"vacuum_step_hafnia_less_silica_eV": -1.307, "slab_gap_eV": 2.147, "highest_filled_state_shares": {"Si": 0.0, "O": 0.96, "Hf": 0.03, "Mo": 0.01, "Pb": 0.0}, "lowest_empty_state_shares": {"Si": 0.0, "O": 0.37, "Hf": 0.03, "Mo": 0.6, "Pb": 0.0}, "threshold_shift_V": -0.715, "largest_force_left_eV_per_angstrom": 0.393, "dopants": {"Mo": {"effective_coordination_number": 4.39, "oxygen_bond_angstrom": 1.828, "share_of_its_oxygens_on_Si": 0.08, "share_of_its_oxygens_on_Hf": 0.54}, "Pb": {"effective_coordination_number": 3.84, "oxygen_bond_angstrom": 2.394, "share_of_its_oxygens_on_Si": 0.2, "share_of_its_oxygens_on_Hf": 0.3}}, "Si_O_Si_bridges": 46, "oxygens_on_one_Si": 4, "O_O_bonds": 0}, "structure_from_the_learned_potentials": {"cell_angstrom": [10.5, 10.5, 31.0], "elements": "Si O Si O Si O Si Si O O O Si O Si O O O Si O O O O Si O Si O O O O Si O O O O O O Si Si Si Si Si O O O O O Si O O O O O O O O O Si O O O Si Si O O O Si O Si O O Si Si O O Hf Hf O O Hf O Hf O O O O Hf Hf O Hf O Hf O O Hf O O O O O Hf O Hf O O O O Hf O O O O Hf O O Hf O O Hf Hf O O Hf O Hf Hf O Hf O O O Hf O O O Hf O O O O O O Hf Hf O O O Mo O O Mo O O O O Mo O O O O Mo O O O Pb O Mo O O Mo O O Pb", "tags": "0101000011111101111111011001100100101110100001111000001000010100110100101212211221211221122211122111212111112212111122111222121212212212221212221111111111111111111111111111", "positions_angstrom": [[3.743, 9.258, 7.538], [4.77, 4.116, 11.035], [0.996, 9.025, 6.697], [3.559, 1.806, 11.221], [5.669, 6.847, 7.704], [3.729, 0.395, 7.752], [1.188, 6.043, 6.377], [9.689, 3.949, 6.146], [6.702, 10.072, 19.83], [3.918, 9.338, 11.988], [8.761, 3.778, 13.103], [8.733, 1.17, 9.598], [1.306, 7.332, 10.269], [1.485, 4.191, 11.015], [6.398, 7.084, 9.13], [7.57, 4.473, 15.498], [3.229, 2.747, 13.743], [7.77, 4.823, 13.95], [0.144, 4.591, 10.221], [8.744, 10.323, 10.548], [8.262, 6.397, 13.819], [1.295, 2.898, 11.973], [3.985, 4.706, 6.499], [8.73, 1.077, 12.873], [2.545, 1.99, 12.535], [5.349, 4.508, 5.573], [6.988, 3.467, 7.407], [9.028, 2.389, 10.643], [2.027, 0.476, 12.934], [10.188, 5.199, 8.812], [9.614, 4.097, 7.773], [1.777, 8.184, 12.71], [8.946, 6.193, 9.096], [3.477, 3.138, 6.737], [1.973, 5.475, 11.917], [4.702, 2.614, 8.819], [6.242, 4.144, 11.633], [8.805, 7.303, 12.591], [3.933, 3.021, 10.194], [4.295, 1.884, 7.434], [8.404, 2.502, 12.151], [2.595, 9.152, 6.389], [4.532, 5.652, 7.749], [8.241, 4.316, 5.441], [0.747, 9.041, 8.308], [2.551, 3.797, 9.848], [1.237, 6.912, 11.835], [7.838, 7.28, 11.288], [10.221, 6.647, 12.259], [8.18, 1.117, 6.402], [0.695, 7.567, 6.03], [9.844, 1.242, 8.412], [0.072, 10.287, 6.209], [0.232, 5.026, 5.56], [1.663, 9.85, 10.65], [2.716, 5.594, 5.974], [6.854, 4.629, 6.255], [5.634, 1.477, 6.622], [7.288, 1.22, 8.813], [6.796, 2.624, 11.851], [9.772, 1.103, 6.76], [8.365, 10.178, 12.132], [5.046, 8.304, 7.202], [3.22, 8.6, 8.931], [7.17, 4.9, 10.532], [7.592, 6.36, 9.974], [6.85, 6.189, 6.765], [1.72, 8.692, 9.525], [0.929, 5.877, 7.988], [10.278, 2.436, 5.962], [2.294, 9.617, 12.121], [7.044, 1.832, 7.317], [6.874, 1.25, 21.741], [3.042, 3.052, 23.547], [5.434, 1.227, 20.216], [1.793, 6.544, 25.133], [5.896, 4.798, 25.557], [10.13, 3.072, 16.847], [2.86, 10.074, 21.485], [0.646, 4.795, 25.559], [1.793, 3.046, 25.133], [4.206, 1.249, 21.935], [8.291, 3.046, 23.547], [6.841, 2.776, 19.715], [4.241, 2.854, 19.917], [9.705, 8.294, 24.029], [7.043, 3.047, 25.134], [6.796, 4.612, 21.456], [2.847, 3.221, 21.363], [0.648, 8.295, 25.553], [4.455, 8.298, 24.029], [5.57, 10.048, 23.743], [4.188, 4.824, 21.908], [5.484, 4.536, 19.824], [10.266, 10.075, 16.033], [0.648, 1.297, 25.556], [8.29, 6.549, 23.546], [9.44, 1.294, 21.93], [9.269, 6.826, 20.259], [5.392, 8.452, 20.036], [3.089, 4.8, 25.505], [7.702, 6.445, 21.467], [0.319, 6.543, 23.743], [1.565, 4.809, 21.527], [4.177, 8.255, 21.818], [1.621, 8.105, 21.583], [8.034, 10.054, 21.436], [6.942, 8.31, 21.607], [0.321, 3.047, 23.743], [3.039, 10.046, 23.545], [9.642, 8.624, 21.879], [9.706, 4.794, 24.03], [2.395, 2.173, 16.671], [1.837, 4.727, 17.522], [8.183, 3.259, 18.088], [0.154, 8.641, 18.483], [8.34, 1.3, 25.505], [1.792, 10.045, 25.13], [0.218, 1.287, 20.295], [1.757, 1.483, 21.566], [1.171, 6.601, 19.74], [9.706, 1.297, 24.029], [5.897, 1.296, 25.558], [7.041, 6.547, 25.132], [8.011, 2.933, 21.474], [3.09, 8.297, 25.504], [2.877, 6.428, 21.226], [3.09, 1.298, 25.498], [6.154, 6.528, 19.96], [8.337, 4.798, 25.502], [4.455, 4.798, 24.03], [9.308, 4.754, 21.816], [8.341, 8.297, 25.505], [8.29, 10.048, 23.548], [10.404, 4.987, 20.112], [5.569, 3.047, 23.744], [3.04, 6.547, 23.546], [5.898, 8.299, 25.556], [3.555, 7.596, 19.377], [0.317, 10.046, 23.743], [9.315, 2.842, 19.895], [4.458, 1.297, 24.027], [7.044, 10.047, 25.134], [5.569, 6.549, 23.742], [1.295, 3.124, 19.546], [9.222, 4.875, 18.49], [5.249, 9.578, 13.232], [8.278, 1.082, 17.683], [0.402, 1.062, 18.245], [9.739, 10.15, 17.618], [8.216, 9.092, 17.61], [5.639, 8.763, 17.916], [8.998, 8.897, 12.887], [4.395, 6.12, 17.041], [1.216, 3.043, 17.597], [6.564, 10.349, 15.748], [3.485, 5.194, 19.598], [5.481, 8.154, 14.109], [6.491, 4.462, 18.029], [6.605, 10.234, 17.446], [1.971, 7.381, 17.042], [4.589, 0.311, 14.241], [1.254, 9.975, 20.261], [4.461, 2.383, 15.44], [4.123, 10.155, 19.959], [2.98, 6.426, 17.999], [6.734, 10.027, 12.247], [9.373, 10.131, 19.924], [0.206, 8.32, 20.316], [5.556, 1.095, 18.015], [6.349, 4.826, 13.101], [6.873, 6.296, 16.788]]}, "structure_after_r2SCAN": {"cell_angstrom": [10.5, 10.5, 31.0], "elements": "Si O Si O Si O Si Si O O O Si O Si O O O Si O O O O Si O Si O O O O Si O O O O O O Si Si Si Si Si O O O O O Si O O O O O O O O O Si O O O Si Si O O O Si O Si O O Si Si O O Hf Hf O O Hf O Hf O O O O Hf Hf O Hf O Hf O O Hf O O O O O Hf O Hf O O O O Hf O O O O Hf O O Hf O O Hf Hf O O Hf O Hf Hf O Hf O O O Hf O O O Hf O O O O O O Hf Hf O O O Mo O O Mo O O O O Mo O O O O Mo O O O Pb O Mo O O Mo O O Pb", "tags": "0101000011111101111111011001100100101110100001111000001000010100110100101212211221211221122211122111212111112212111122111222121212212212221212221111111111111111111111111111", "positions_angstrom": [[3.743, 9.258, 7.538], [4.806, 4.081, 11.06], [0.996, 9.025, 6.697], [3.507, 1.798, 11.134], [5.669, 6.847, 7.704], [3.729, 0.395, 7.752], [1.188, 6.043, 6.377], [9.689, 3.949, 6.146], [6.916, 10.771, 19.2], [4.045, 9.487, 12.216], [8.875, 3.942, 12.916], [8.731, 1.185, 9.588], [1.277, 7.379, 10.288], [1.487, 4.241, 11.012], [6.398, 7.084, 9.13], [7.885, 4.4, 15.373], [3.244, 2.931, 13.517], [7.885, 4.876, 13.858], [0.143, 4.637, 10.231], [8.726, 10.378, 10.584], [8.221, 6.489, 13.783], [1.238, 2.904, 11.891], [3.985, 4.706, 6.499], [8.846, 1.206, 12.85], [2.511, 2.028, 12.452], [5.349, 4.508, 5.573], [6.988, 3.467, 7.407], [9.047, 2.451, 10.558], [2.032, 0.534, 12.931], [10.188, 5.199, 8.812], [9.614, 4.097, 7.773], [1.897, 8.219, 12.704], [8.946, 6.193, 9.096], [3.477, 3.138, 6.737], [1.943, 5.512, 11.945], [4.702, 2.614, 8.819], [6.275, 4.165, 11.648], [8.805, 7.426, 12.58], [3.932, 3.045, 10.181], [4.295, 1.884, 7.434], [8.501, 2.595, 12.08], [2.595, 9.152, 6.389], [4.532, 5.652, 7.749], [8.241, 4.316, 5.441], [0.747, 9.041, 8.308], [2.587, 3.895, 9.861], [1.261, 6.977, 11.859], [7.889, 7.367, 11.25], [10.247, 6.8, 12.335], [8.18, 1.117, 6.402], [0.695, 7.567, 6.03], [9.844, 1.242, 8.412], [0.072, 10.287, 6.209], [0.232, 5.026, 5.56], [1.795, 9.875, 10.67], [2.716, 5.594, 5.974], [6.854, 4.629, 6.255], [5.634, 1.477, 6.622], [7.288, 1.22, 8.813], [6.875, 2.668, 11.861], [9.772, 1.103, 6.76], [8.344, 10.315, 12.175], [5.046, 8.304, 7.202], [3.22, 8.6, 8.931], [7.179, 4.968, 10.581], [7.609, 6.403, 9.976], [6.85, 6.189, 6.765], [1.731, 8.722, 9.539], [0.929, 5.877, 7.988], [10.278, 2.436, 5.962], [2.408, 9.673, 12.16], [7.044, 1.832, 7.317], [7.074, 1.963, 21.104], [3.236, 3.76, 22.916], [5.647, 1.942, 19.581], [1.988, 7.252, 24.502], [6.091, 5.506, 24.926], [10.45, 3.739, 16.23], [3.08, 10.79, 20.852], [0.841, 5.503, 24.929], [1.988, 3.754, 24.502], [4.413, 1.946, 21.299], [8.486, 3.754, 22.916], [7.041, 3.477, 19.066], [4.438, 3.557, 19.304], [9.9, 9.002, 23.398], [7.238, 3.755, 24.503], [6.994, 5.324, 20.826], [3.032, 3.938, 20.739], [0.843, 9.003, 24.922], [4.65, 9.006, 23.398], [5.765, 10.756, 23.113], [4.375, 5.535, 21.287], [5.665, 5.249, 19.212], [10.512, 10.699, 15.414], [0.843, 2.005, 24.925], [8.485, 7.257, 22.916], [9.629, 1.975, 21.298], [9.464, 7.545, 19.607], [5.594, 9.16, 19.444], [3.284, 5.508, 24.874], [7.909, 7.155, 20.835], [0.514, 7.251, 23.113], [1.744, 5.522, 20.896], [4.382, 8.971, 21.198], [1.813, 8.814, 20.982], [8.23, 10.758, 20.813], [7.133, 9.016, 20.996], [0.516, 3.755, 23.112], [3.234, 10.754, 22.914], [9.826, 9.298, 21.254], [9.9, 5.502, 23.399], [2.747, 2.865, 16.283], [2.048, 5.501, 16.913], [8.323, 3.985, 17.349], [0.399, 9.348, 17.843], [8.535, 2.008, 24.874], [1.987, 10.753, 24.499], [0.405, 1.987, 19.677], [1.954, 2.19, 20.934], [1.352, 7.334, 19.112], [9.901, 2.005, 23.398], [6.092, 2.005, 24.928], [7.236, 7.255, 24.501], [8.216, 3.65, 20.822], [3.285, 9.005, 24.873], [3.064, 7.128, 20.615], [3.284, 2.006, 24.867], [6.385, 7.256, 19.302], [8.532, 5.506, 24.871], [4.65, 5.506, 23.399], [9.49, 5.484, 21.18], [8.536, 9.005, 24.874], [8.484, 10.756, 22.917], [10.561, 5.704, 19.464], [5.764, 3.755, 23.114], [3.235, 7.255, 22.916], [6.093, 9.007, 24.925], [3.73, 8.323, 18.78], [0.512, 10.754, 23.112], [9.558, 3.558, 19.298], [4.652, 2.005, 23.397], [7.238, 10.755, 24.503], [5.764, 7.257, 23.111], [1.52, 3.83, 18.939], [9.381, 5.569, 17.853], [5.325, 9.9, 13.491], [8.466, 1.699, 17.064], [0.603, 1.726, 17.624], [10.006, 10.813, 16.999], [8.448, 9.739, 16.993], [5.922, 9.398, 17.307], [8.915, 9.007, 12.943], [4.611, 6.872, 16.506], [1.491, 3.783, 17.03], [6.787, 10.877, 15.081], [3.678, 5.919, 18.997], [5.667, 8.472, 14.352], [6.616, 5.222, 17.451], [6.89, 10.887, 16.818], [2.227, 8.158, 16.372], [4.445, 0.555, 14.427], [1.473, 10.67, 19.636], [4.734, 2.879, 15.028], [4.341, 10.863, 19.322], [3.15, 7.172, 17.382], [6.714, 10.284, 12.319], [9.602, 10.779, 19.316], [0.426, 9.03, 19.713], [5.794, 1.722, 17.354], [6.383, 4.8, 13.154], [7.008, 7.228, 16.432]]}, "run_times": ["melt and quench of 2 cells with the learned potential PET-MAD, 64 runs (172 atoms): 2,298 to 9,386 s each on 4 vCPUs (AMD EPYC, Intel Xeon).", "r²SCAN relaxation, 128 runs (172 atoms): 112 to 1,208 s each on 16 vCPUs (AMD EPYC, Intel Xeon).", "HSE06 single point, 4 runs (172 atoms): 526 to 946 s each on 16 vCPUs (AMD EPYC, Intel Xeon)."]}